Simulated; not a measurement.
{"formula": "Sn0.619Zr0.381O2", "space_group": "P4_2/mnm", "property": "random alloy", "of": {"alloy": "Sn1-xZrxO2", "x": 0.381}, "method": {"name": "r²SCAN on a special quasirandom cell of 126 atoms, at 0 K and without the entropy of mixing; the gap is HSE06's without spin–orbit coupling, self-consistent on one k-point, plus what a dense mesh adds in the end members, and with degenerate band edges averaged", "program": "The DFT code, and icet 4.0 for the arrangement", "known_error": "In our tests on 31 oxides and halides of Zn, Cd, Ga, In, Ge, Sn or Sb, HSE06's gap was nearly always narrower than the measured one, by 0.55 eV on average; in 15 alloys, mostly of tetrahedral semiconductors, its bowing was 0.2 eV off on average."}, "notes": ["The distances are means over each shared site's 6 nearest atoms.", "The formation energy is relative to ω-Zr (lower in r²SCAN than its usual form), grey Sn and O₂ molecules."], "caution": "Some of these results are doubtful; see the notes after them.", "values": {"band_gap_eV": 3.95, "band_gap_with_spin_orbit_eV": 3.95, "gap_type": "direct", "valence_top_at": "Γ", "conduction_bottom_at": "Γ", "bowing_at_this_x_eV": -0.83, "end_members_gaps_in_this_structure_eV": {"SnO2": 2.84, "ZrO2": 5.21}, "mixing_energy_meV_per_atom": 18.6, "interaction_parameter_eV_per_shared_site": 0.236, "formation_energy_eV_per_atom": -2.54, "density_g_per_cm3": 6.26, "volume_Å3_per_atom": 12.41, "volume_above_vegards_law_percent": 0.2, "mean_nearest_neighbour_distances_Å": {"Sn–O": 2.07, "Zr–O": 2.1}}, "structure": {"cell": {"a": 4.803, "c": 3.226}, "sites": [[{"Sn": 0.619, "Zr": 0.381}, "2a", 0, 0, 0], ["O", "4f", 0.3055, 0.3055, 0]], "relaxed_in": "r²SCAN", "starting_structure": "one between the relaxed SnO2 and ZrO2, both begun in the structure of SnO2, which is a measured one from the Crystallography Open Database"}, "ground_state": {"method": "r²SCAN", "program": "dft", "energy_above_hull_meV_per_atom": 42}, "notes_on_the_results": {"notes": ["The gap lies 0.2 eV above the line between the end members', and may be too wide by about as much, since so small a cell lacks the larger clusters that would narrow it. The bowing is in the same doubt.", "Among measured and predicted phases the hull is of SnO2 (P4_2/mnm) and ZrO2 (P2_1/c), and lies 23 meV per atom below the end members in this structure, from which the mixing energy is taken.", "The structure is the supercell's average, in SnO2's symmetry, and the atoms lie up to 0.06 Å from its sites. A learned potential took the relaxation's first steps, and DFT finished it."]}, "run_times": {"this_property": ["r²SCAN single point, 4 runs (6 atoms): from 4 s (72 k-points) to 11 s (168 k-points) on 4 vCPUs, summing to 29 s.", "r²SCAN relaxation (6 atoms, 175 k-points, 5 steps): 5 s on 4 vCPUs (Intel Xeon).", "r²SCAN single point with band energies, 2 runs (6 atoms, 175 k-points): 4 s (bands at 3 k-points) and 9 s (bands at 93 k-points) on 4 vCPUs (Intel Xeon).", "r²SCAN+SOC single point with band energies (6 atoms, 72 k-points, bands at 9 k-points): 6 s on 4 vCPUs (Intel Xeon).", "The learned potential PET-MAD, first guess at the structure, which DFT may not use (6 atoms): 10 s on 4 vCPUs (AMD EPYC).", "r²SCAN single point, 4 runs (6 atoms): from 4 s (175 k-points, spin-polarised) to 5 s (504 k-points) on 4 vCPUs (Intel Xeon), summing to 17 s.", "r²SCAN relaxation, 3 runs (6 atoms): from 4 s (72 k-points, 2 steps) to 6 s (54 k-points, 7 steps) on 4 vCPUs (Intel Xeon), summing to 15 s.", "r²SCAN relaxation (126 atoms, 2×2×2 k-mesh, 5 steps): 2.1 min on 16 vCPUs (Intel Xeon).", "r²SCAN single point with band energies, 4 runs (6 atoms): from 3 s (175 k-points, bands at 24 k-points) to 4 s (175 k-points, bands at 93 k-points) on 4 vCPUs (Intel Xeon), summing to 13 s.", "r²SCAN single point with band energies (126 atoms, 1 k-point, bands at 1 k-point): 25 s on 16 vCPUs (Intel Xeon).", "The learned potential PET-MAD, relaxations of the shaken end members, with the choice of their supercell (126 atoms): 34 s on 4 vCPUs (Intel Xeon).", "HSE06 single point with band energies, 4 runs (6 atoms, bands at 4 k-points): from 5 s (175 k-points) to 10 s (21 k-points) on 16 vCPUs, summing to 31 s.", "icet and the learned potential PET-MAD, search for a special quasirandom structure, and its relaxation to start DFT from (126 atoms): 46 s on 4 vCPUs (Intel Xeon).", "r²SCAN+SOC single point with band energies, 2 runs (6 atoms, 21 k-points, bands at 4 k-points): 5 s each on 4 vCPUs (Intel Xeon).", "HSE06 single point with unfolded bands (126 atoms, 1 k-point, bands at 1 k-point): 14 min on 16 vCPUs (Intel Xeon).", "Together these used 4.8 vCPU-hours.", "Of these, the runs added for a random alloy's supercell (methods run: r²SCAN, a learned potential, HSE06, r²SCAN+SOC) used 4.8 vCPU-hours.", "A calculation may also rest on runs that weren't added for it.", "Its runs, timed or not, include those on its pure end members."]}}